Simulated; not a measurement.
{"formula": "SrLa2Mg3", "space_group": "P4/mmm", "property": "plasma frequency and Fermi velocity", "method": {"name": "r²SCAN", "program": "The DFT code and BoltzTraP2 26.3.1", "known_error": "In our tests on 28 metals, its plasma frequencies missed the measured ones by 13% in the median and were mostly too high, most of all in the magnets Fe and FeSn, at 1.7 and 2.6 times the measured."}, "notes": ["BoltzTraP2 interpolated the bands from 270 irreducible k-points. The sums over the Fermi surface are at 300 K, without spin–orbit coupling. The plasma frequency is Drude's, unscreened. All electrons are taken to have one mean free path λ, which isn't calculated. Correlations that make electrons heavier are left out."], "structure": {"cell": {"a": 4.048, "c": 12.193}, "sites": [["Sr", "1a", 0, 0, 0], ["La", "2g", 0, 0, 0.3442], ["Mg", "1d", 0.5, 0.5, 0.5], ["Mg", "2h", 0.5, 0.5, 0.1833]], "relaxed_in": "r²SCAN", "starting_structure": "a calculated one from the Alexandria database"}, "values": {"plasma_frequency_eV": 2.7, "rms_fermi_velocity_1e5_m_per_s": 3.39, "resistivity_times_mean_free_path_1e-16_ohm_m2": 24.5, "lowest_plasma_frequency_eV": 2.38, "highest_plasma_frequency_eV": 2.85, "resistivity_times_mean_free_path_along_best_axis_1e-16_ohm_m2": 22.8, "resistivity_times_mean_free_path_along_worst_axis_1e-16_ohm_m2": 28.8}, "ground_state": {"method": "r²SCAN", "program": "dft", "energy_above_hull_meV_per_atom": 23, "magnetic_order": "none"}, "notes_on_the_results": {"notes": ["The plasma frequency is 2.85 eV in the ab plane and 2.38 along c, with a root mean square of 2.70. On their own k-mesh, these sums have 0.81 states per eV and atom at the Fermi level.", "The resistivity times λ is 22.8 × 10⁻¹⁶ Ω m² in the ab plane and 28.8 along c, with a harmonic mean of 24.5."]}, "run_times": {"this_property": ["r²SCAN single point with band energies, 2 runs (6 atoms, 256 k-points): 16 s (bands at 112 k-points) and 17 s (bands at 50 k-points) on 4 vCPUs (AMD EPYC).", "r²SCAN single point with band energies, 3 runs (6 atoms, 256 k-points): from 8 s (bands at 270 k-points) to 11 s (bands at 320 k-points) on 16 vCPUs (AMD EPYC), summing to 30 s.", "BoltzTraP2, band interpolation and Boltzmann transport, 3 runs (6 atoms, 6 bands): from 5 s (50 irreducible k-points) to 5 s (270 irreducible k-points) on 4 vCPUs (AMD EPYC), summing to 15 s.", "Together these used 11 vCPU-minutes."]}}